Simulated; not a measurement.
{"series": "Mn through openings in monolayer 1T-HfSe₂", "what_changes": "the opening", "about": "These values are gathered from the members' own records, and the series may have further members that aren't given here. A pair of members is compared in the methods that have both. The methods disagree on it if two put it in opposite orders, each by more than any stated margin, and it's otherwise too close to tell if one is within that margin. Signs are counted likewise. A percentage is null where the mean size is within the margin. Agreement between methods doesn't show that they're right.", "quantities": [{"quantity": "the barrier for one neutral atom to pass through, from where it lands on the upper face (0 where it falls into the opening; a low one can hide a deep trap, as it leaves out the energy to get away), in eV", "methods_and_checks": ["Plane-wave PAW DFT in our DFT code, on a neutral, free-standing sheet. r²SCAN+rVV10 (in TaS₂ and NbS₂, rev-vdW-DF2) relaxed the minima and paths, which the learned potential PET-MAD-S 1.6 proposed, and the other functionals are single points at its structures. The barriers are unchecked, as we found no measured one for a metal's passage through a known opening. Against related measurements, mostly on supported sheets or bulk crystals, r²SCAN+rVV10 missed two of our marks. Taking a top under the free atom's energy plus 0.3 eV as passable, it gave 4 of 5 reported outcomes (3 of them inferred with DFT's help), but not the only one that was blocked, Au at bilayer silica. For K on graphene it gave a binding 46% (0.46 eV) stronger, and a height just over 7% lower, than those on graphite, against marks of 25% and 7%. It met our marks on 6 bond lengths in graphene's holes (1.2% off on average; 4 are EXAFS fits of N-doped carbon powders) and on adatoms' sites and magnetism (5 of 6 right, but not Co's site). The search can miss a lower path or minimum. A second one, with other random starts and twice the effort, moved 5 of 58 random cases' barriers by over 0.1 eV: one down by 0.4 eV (53%), and four up by 8 to 14%. Another learned potential led DFT to a barrier over 0.1 eV lower in 2 of 27 (by 4 to 5%), and to such a deeper minimum in 1 of 28 (by 7% of its binding). Cells about twice as large moved 10 barriers by 0.05 eV on average (1.5% of their mean, but 45% of the smallest), and their binding energies by up to 7%, though the cases that depend most on the k-mesh weren't among them. In 4 cases VASP, on the same structures, differed by up to 0.02 eV in the barrier (at most 8%) and up to 0.13 eV in the binding energy (29% of that one)."], "members": [{"member": "no defect", "note": "The finer k-mesh moved r²SCAN+rVV10's binding energy from 2.47 to 2.08 eV, so it probably depends on the cell's size too. On that mesh the guest leaves a band partly filled, which at this coverage costs an energy that a lone atom wouldn't pay.", "r²SCAN+rVV10": 2.15, "HSE06+rVV10": 2.31, "rev-vdW-DF2": 1.76, "RPBE": 1.82}, {"member": "one Se vacancy in the upper face", "r²SCAN+rVV10": 1.51, "HSE06+rVV10": 1.68, "rev-vdW-DF2": 1.11, "RPBE": 1.4}, {"member": "two Se vacancies, one in each face and as close as they can be", "note": "In r²SCAN+rVV10 the cell's moment is 3 μB at the upper landing and 1 at the top, so the barrier assumes that the spin changes freely on the way. The top is a crossing of two electronic states, and not a smooth saddle. Other functionals would put that crossing elsewhere, so their single points there are probably too low. ", "r²SCAN+rVV10": 1.43, "HSE06+rVV10": 1.38, "rev-vdW-DF2": 1.1, "RPBE": 1.25}], "agreement": {"margin": 0.1, "all methods": {"on_each_member's_sign": {"agree": 3, "disagree": 0}, "on_each_pair's_order": {"agree": 2, "disagree": 0}}, "HSE06+rVV10 against r²SCAN+rVV10": {"on_each_member's_sign": {"agree": 3, "disagree": 0}, "on_each_pair's_order": {"agree": 2, "disagree": 0}, "mean_difference": 0.0933, "mean_absolute_difference_as_percent_of_the_mean_size": 7.5, "mean_absolute_difference_in_changes_between_members_as_percent_of_their_mean_size": 30.6}, "rev-vdW-DF2 against r²SCAN+rVV10": {"on_each_member's_sign": {"agree": 3, "disagree": 0}, "on_each_pair's_order": {"agree": 2, "disagree": 0}, "mean_difference": -0.373, "mean_absolute_difference_as_percent_of_the_mean_size": 22.0, "mean_absolute_difference_in_changes_between_members_as_percent_of_their_mean_size": 9.7}, "RPBE against r²SCAN+rVV10": {"on_each_member's_sign": {"agree": 3, "disagree": 0}, "on_each_pair's_order": {"agree": 2, "disagree": 0}, "mean_difference": -0.207, "mean_absolute_difference_as_percent_of_the_mean_size": 12.2, "mean_absolute_difference_in_changes_between_members_as_percent_of_their_mean_size": 30.6}}}, {"quantity": "the atom's binding energy in the deepest minimum that was found at the opening with the sheet's atoms in their places, from the free atom (positive where it binds), in eV", "methods_and_checks": ["Plane-wave PAW DFT in our DFT code, on a neutral, free-standing sheet. r²SCAN+rVV10 (in TaS₂ and NbS₂, rev-vdW-DF2) relaxed the minima and paths, which the learned potential PET-MAD-S 1.6 proposed, and the other functionals are single points at its structures. The barriers are unchecked, as we found no measured one for a metal's passage through a known opening. Against related measurements, mostly on supported sheets or bulk crystals, r²SCAN+rVV10 missed two of our marks. Taking a top under the free atom's energy plus 0.3 eV as passable, it gave 4 of 5 reported outcomes (3 of them inferred with DFT's help), but not the only one that was blocked, Au at bilayer silica. For K on graphene it gave a binding 46% (0.46 eV) stronger, and a height just over 7% lower, than those on graphite, against marks of 25% and 7%. It met our marks on 6 bond lengths in graphene's holes (1.2% off on average; 4 are EXAFS fits of N-doped carbon powders) and on adatoms' sites and magnetism (5 of 6 right, but not Co's site). The search can miss a lower path or minimum. A second one, with other random starts and twice the effort, moved 5 of 58 random cases' barriers by over 0.1 eV: one down by 0.4 eV (53%), and four up by 8 to 14%. Another learned potential led DFT to a barrier over 0.1 eV lower in 2 of 27 (by 4 to 5%), and to such a deeper minimum in 1 of 28 (by 7% of its binding). Cells about twice as large moved 10 barriers by 0.05 eV on average (1.5% of their mean, but 45% of the smallest), and their binding energies by up to 7%, though the cases that depend most on the k-mesh weren't among them. In 4 cases VASP, on the same structures, differed by up to 0.02 eV in the barrier (at most 8%) and up to 0.13 eV in the binding energy (29% of that one)."], "members": [{"member": "no defect", "note": "The finer k-mesh moved r²SCAN+rVV10's binding energy from 2.47 to 2.08 eV, so it probably depends on the cell's size too. On that mesh the guest leaves a band partly filled, which at this coverage costs an energy that a lone atom wouldn't pay.", "r²SCAN+rVV10": 2.08, "HSE06+rVV10": 1.67, "rev-vdW-DF2": 2.3, "RPBE": 1.81}, {"member": "one Se vacancy in the upper face", "r²SCAN+rVV10": 2.57, "HSE06+rVV10": 2.29, "rev-vdW-DF2": 2.42, "RPBE": 2.0}, {"member": "two Se vacancies, one in each face and as close as they can be", "note": "The top is a crossing of two electronic states, and not a smooth saddle. Other functionals would put that crossing elsewhere, so their single points there are probably too low. ", "r²SCAN+rVV10": 2.86, "HSE06+rVV10": 2.4, "rev-vdW-DF2": 2.87, "RPBE": 2.38}], "agreement": {"margin": 0.1, "all methods": {"on_each_member's_sign": {"agree": 3, "disagree": 0}, "on_each_pair's_order": {"agree": 3, "disagree": 0}}, "HSE06+rVV10 against r²SCAN+rVV10": {"on_each_member's_sign": {"agree": 3, "disagree": 0}, "on_each_pair's_order": {"agree": 3, "disagree": 0}, "mean_difference": -0.383, "mean_absolute_difference_as_percent_of_the_mean_size": 15.3, "mean_absolute_difference_in_changes_between_members_as_percent_of_their_mean_size": 23.1}, "rev-vdW-DF2 against r²SCAN+rVV10": {"on_each_member's_sign": {"agree": 3, "disagree": 0}, "on_each_pair's_order": {"agree": 3, "disagree": 0}, "mean_difference": 0.0267, "mean_absolute_difference_as_percent_of_the_mean_size": 5.1, "mean_absolute_difference_in_changes_between_members_as_percent_of_their_mean_size": 47.4}, "RPBE against r²SCAN+rVV10": {"on_each_member's_sign": {"agree": 3, "disagree": 0}, "on_each_pair's_order": {"agree": 3, "disagree": 0}, "mean_difference": -0.44, "mean_absolute_difference_as_percent_of_the_mean_size": 17.6, "mean_absolute_difference_in_changes_between_members_as_percent_of_their_mean_size": 38.5}}}]}